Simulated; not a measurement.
{"formula": "AgPtInO4", "space_group": "Imma", "property": "elastic stiffness", "method": {"name": "r²SCAN, from the stresses under strains of about 1% with the atoms relaxed, at 0 K", "program": "dft", "known_error": "In our tests of r²SCAN on semiconductors and insulators without moments, the bulk modulus was typically 6% from the measured one (167 crystals), and the shear modulus 4%, mostly too high (57)."}, "notes": ["The constants are the independent ones, in Voigt's notation, with x along a and y in the plane of a and b.", "The first three moduli are a polycrystal's, as Hill's means of Reuss's and Voigt's bounds, and they give the sound speeds and the Debye temperature. The hydrostatic bulk modulus is a single crystal's, in the limit of zero pressure. The minimum conductivity is Cahill's estimate of what vibrations alone would carry in the same solid fully disordered, at high temperature, and isn't the crystal's.", "An elastically stable crystal can still have unstable vibrations.", "The values leave out spin–orbit coupling.", "The remaining notes are on the crystal's structure and ground state.", "r²SCAN puts Cu's and Ag's filled d levels too high, so such a compound's gap is typically 0.8 to 1.5 eV too narrow, and can close."], "values": {"bulk_modulus_GPa": 137, "shear_modulus_GPa": 36.7, "young_modulus_GPa": 101, "poisson_ratio": 0.38, "elastically_stable": true, "elastic_constants_GPa": {"C11": 206, "C12": 96.5, "C13": 105, "C22": 207, "C23": 128, "C33": 167, "C44": 42.3, "C55": 44.5, "C66": 23.4}, "density_g_per_cm3": 8.47, "hydrostatic_bulk_modulus_GPa": 137, "bulk_modulus_bounds_GPa": [137, 138], "shear_modulus_bounds_GPa": [34.8, 38.7], "universal_anisotropy_index": 0.58, "bulk_over_shear_modulus": 3.74, "young_moduli_along_x_y_z_GPa": [137, 107, 74.8], "linear_compressibilities_along_x_y_z_per_TPa": [2.45, 1.78, 3.08], "longitudinal_sound_speed_km_per_s": 4.69, "transverse_sound_speed_km_per_s": 2.08, "mean_sound_speed_km_per_s": 2.35, "debye_temperature_K": 294, "minimum_lattice_thermal_conductivity_W_per_m_K": 0.87}, "structure": {"cell": {"a": 6.289, "b": 6.556, "c": 9.162}, "sites": [["Ag", "4e", 0, 0.25, 0.6328], ["Pt", "4c", 0.25, 0.25, 0.25], ["In", "4a", 0, 0, 0], ["O", "8h", 0, 0.0522, 0.24], ["O", "8i", 0.2231, 0.25, 0.0285]], "relaxed_in": "r²SCAN", "starting_structure": "a calculated one from the Alexandria database"}, "ground_state": {"method": "r²SCAN", "program": "dft", "energy_above_hull_meV_per_atom": 103, "magnetic_order": "none"}, "run_times": {"this_property": ["r²SCAN relaxation in a fixed cell for the elastic constants, 7 runs (14 atoms, 300 k-points): from 9 s (1 step) to 25 s (5 steps) on 16 vCPUs (AMD EPYC), summing to 2.2 min.", "r²SCAN single point for the elastic constants (14 atoms, 300 k-points): 20 s on 4 vCPUs (AMD EPYC).", "Together these used 37 vCPU-minutes."]}}